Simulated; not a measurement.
{"formula": "Mn3Al", "space_group": "Pmmm", "property": "Bader charges", "method": {"name": "r²SCAN, with Bader's analysis of the density", "program": "our DFT code", "known_error": "In our tests on over 100 crystals, our DFT code's and VASP's mean charges of an element differed by 0.01 e in the median, and by about 0.3 e at most, in perchlorates, where our DFT code's match a calculation with all the electrons."}, "notes": ["Sites are numbered by element in the order of the structure's list, and are given only where an element's atoms differ by 0.05 e or more.", "A Bader charge is not an oxidation state: in a salt it's usually smaller, and in an alloy it also counts how the atoms share the space.", "Our own script averages the atoms' charges, and gives any maximum of the density on a bond between two like atoms of a non-metal or metalloid to those atoms.", "Electrons between the atoms, as in an electride, count as an atom's unless the density has a maximum there.", "The remaining notes are on the crystal's structure and ground state.", "r²SCAN can give a metal moments that are too large, or that the real one lacks, and can choose the wrong order.", "r²SCAN's large moments on Mn made several metals' volumes over 5% too large in our tests."], "caution": "The crystal's structure or ground state is in some doubt; see the notes after the results.", "structure": {"cell": {"a": 3.004, "b": 3.228, "c": 5.736}, "sites": [["Mn", "1a", 0, 0, 0], ["Mn", "2t", 0.5, 0.5, 0.2425], ["Al", "1c", 0, 0, 0.5]], "relaxed_in": "r²SCAN", "starting_structure": "a calculated one from the Alexandria database"}, "values": {"mean_charges_e": {"Mn": -0.15, "Al": 0.44}, "charges_of_unlike_sites_e": {"Mn1": 0.03, "Mn2": -0.24}, "mean_basin_volumes_Å3": {"Mn": 14.4, "Al": 12.5}}, "ground_state": {"method": "r²SCAN", "program": "our DFT code", "energy_above_hull_meV_per_atom": 43, "magnetic_order": "antiferromagnetic"}, "notes_on_the_results": {"notes": ["The remaining notes are on the crystal's structure and ground state.", "The crystal lies 43 meV per atom above another structure of this formula, one from our own calculations in space group I4/mmm.", "In its magnetic order, a distortion shifts atoms by up to 0.09 Å, which is averaged out in the structure that is given."]}, "run_times": {"this_property": ["Our DFT code, r²SCAN single point with Bader charges (8 atoms, 1,728 k-points, spin-polarised): 64 s on 16 vCPUs (AMD EPYC)."]}}